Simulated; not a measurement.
{"formula": "Ag2InF5", "space_group": "Pnma", "property": "spin–orbit splittings at the band edges", "method": {"name": "r²SCAN with spin–orbit coupling", "program": "dft", "known_error": "In our tests on 11 semiconductors with no atom heavier than tellurium, r²SCAN's split-off energies were typically 5% under the measured ones (in Carrier and Wei, arXiv:cond-mat/0403409), while its gaps are usually too narrow, and its spin splittings have had only one test against measurement (Sakano et al., arXiv:1205.3005)."}, "notes": ["The bands, and so the gap, were made self-consistent with spin–orbit coupling, with no atom moved.", "The crystal has an inversion, which with time reversal keeps every level twofold, so no band's spins are split.", "The remaining notes are on the crystal's structure and ground state.", "r²SCAN puts Cu's and Ag's filled d levels too high, so such a compound's gap is typically 1 to 2 eV too narrow, and can close."], "values": {"r²SCAN_gap_without_the_coupling_eV": 1.35, "r²SCAN_gap_with_the_coupling_eV": 1.24, "valence_top_at": "Γ", "conduction_bottom_at": "Γ", "valence_spin_splitting_meV": 0, "valence_spin_splitting_coefficient_α_eV_Å": 0, "conduction_spin_splitting_meV": 0, "conduction_spin_splitting_coefficient_α_eV_Å": 0}, "structure": {"cell": {"a": 10.078, "b": 6.843, "c": 6.192}, "sites": [["Ag", "8d", 0.1711, 0.006, 0.0437], ["In", "4c", 0.0043, 0.25, 0.5698], ["F", "4c", 0.0152, 0.25, 0.9131], ["F", "4c", 0.1736, 0.25, 0.3782], ["F", "4c", 0.3034, 0.25, 0.8304], ["F", "8d", 0.0764, 0.5403, 0.6564]], "relaxed_in": "r²SCAN", "starting_structure": "a calculated one from the Alexandria database"}, "ground_state": {"method": "r²SCAN", "program": "dft", "energy_above_hull_meV_per_atom": 0, "magnetic_order": "none"}, "notes_on_the_results": {"notes": ["Without the coupling, neither edge is a threefold level that lies clear of the other bands, so no split-off energy is given."]}, "run_times": {"this_property": ["r²SCAN+SOC single point with band energies (32 atoms, 24 k-points, with a search for the band edges over many further k-points): 47 s on 16 vCPUs (Intel Xeon)."]}}